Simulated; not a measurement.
{"fragment": "PtO", "formula": "PtO", "face": "Pt(111)", "about": "Part of a network of reactions for the thermal atomic layer deposition of Pt on itself. The slab was cut from the crystal at rev-vdW-DF2's lattice (a = 3.954 Å), and is 6.8 Å thick, with its lowest 50% of atoms held. In rev-vdW-DF2's tests of this slab with Cl, CO and an adatom, a finer k-mesh than the energies' moved an energy of adsorption by up to 0.02 eV (1.5%), a wider cell (where the site was the same) by 0.03 eV (1.7%), and more held layers by 0.04 eV (2.7%), where the percentages are of those energies' mean size.", "method": "Plane-wave PAW DFT. rev-vdW-DF2 made the structures and vibrations, from starts that learned potentials proposed, and r²SCAN+rVV10, optB88-vdW and RPBE are single points on those structures. optB88-vdW is close kin to rev-vdW-DF2, so their agreement shows little, and RPBE has no dispersion, so it binds large fragments too weakly. A star marks what is adsorbed. Each fragment is alone in its cell on a clean face, where a film that grows is crowded and rough. Energies are electronic, with no zero-point energy unless they say so. The slab is Pt76, with its lowest 38 atoms held, in a cell of 1.29 nm² by 22.5 Å, with a dipole correction. Its k-mesh is 2×2 shifted for structures and 3×3 shifted for energies, which are extrapolated from a Gaussian smearing of 0.2 eV. Each energy had a search for lower electronic states. rev-vdW-DF2's also tested for a magnet, and the other methods have spin only where it found one. Free molecules and solids were relaxed in rev-vdW-DF2 too, in cells and meshes of their own, and each method has one cutoff for them and the slab. Atoms count as bonded within 1.22 times the sum of their covalent radii plus 0.1 Å, and hollows of different stacking aren't told apart. Wavenumbers are with the slab held still, so by the reduced mass the stretch of a bond to one of its atoms is too low, by up to about half where that atom is much the lighter.", "search": "The learned potential PET-MAD relaxed 40 starts, which were made by docking it at random sites. It then tried 16 changes to the lowest. Another learned potential relaxed 48 more starts. DFT relaxed 4 of the proposed structures.", "known_errors": ["Against 9 binding energies of H, O and small molecules on Ru, Rh and Ir, derived from measurements, the mean absolute error was 0.33 eV (29% of the mean size) in rev-vdW-DF2, 0.49 (43%) in r²SCAN+rVV10, 0.33 (29%) in optB88-vdW and 0.29 (25%) in RPBE. In rev-vdW-DF2, all of them were too strong. RPBE's error is mostly that of NH₃ and two alkanes, which it binds too weakly or not at all. In rev-vdW-DF2, 7 differences between them of over 0.2 eV (0.61 on average) were 25% off, and 100% had the right sign. So rev-vdW-DF2 missed our pass mark (0.2 eV and 25%, with differences under 50% off and 85% right in sign). Trends between faces are barely tested. No measured case had a halogen, a precursor or a large ligand, or was on Mo or a compound.", "In all 26 whole reactions that were checked against tabulated enthalpies (of metal halides, carbonyls and RuO₄), all four methods put the way from the gaseous precursor to the film too far uphill, by a mean 1.6 to 1.9 eV a molecule (47% to 57% of the mean size). Their spread doesn't show this error, and how it's shared among the steps is unknown.", "A random 75 early fragments were searched again, about three times as hard and from another seed. In rev-vdW-DF2 that found a state over 0.1 eV lower (3% of a mean formation energy) in 6 of them, by at most 0.8 eV. The larger ones among them had had about 50 to 65 starts on PET-MAD, where later ones have 112."], "first_starts_that_became_something_else_on_PET-MAD": {"Pt* + O*": 1}, "adsorption_energy_eV": {"reaction": "PtO(g) → PtO*", "unpaired_electrons_in_the_gas": 2, "rev-vdW-DF2": -4.07, "r²SCAN+rVV10": -4.23, "optB88-vdW": -3.98, "RPBE": -3.22, "range": "1.01 eV, 26% of their mean size (0.25 eV without RPBE)", "signs": "agree"}, "formation_energy_eV": {"reaction": "Pt(solid) + H2O(g) → PtO* + H2(g)", "rev-vdW-DF2": 2.19, "r²SCAN+rVV10": 2.36, "optB88-vdW": 2.1, "RPBE": 2.13, "range": "0.26 eV, 12% of their mean size (0.26 eV without RPBE)", "signs": "agree"}, "desorption": {"about": "Whole, by detailed balance with an ideal gas, assuming that every collision sticks with no barrier, on 15 sites a nm². It may react sooner. The adsorbate's atoms vibrate harmonically on a rigid slab, with imaginary modes and those under 50 cm⁻¹ raised to that, which understates the entropy of what is loosely bound.", "°C": [200, 300, 400], "rev-vdW-DF2_zero_point_change_on_adsorbing_eV": 0.03, "free_energy_of_adsorption_at_10_Pa_eV": {"rev-vdW-DF2": [-2.8, -2.55, -2.29], "r²SCAN+rVV10": [-2.96, -2.7, -2.45], "optB88-vdW": [-2.71, -2.46, -2.2], "RPBE": [-1.95, -1.69, -1.44]}, "log10_rate_constant_per_s": {"rev-vdW-DF2": [-26.1, -18.7, -13.5], "r²SCAN+rVV10": [-27.8, -20.1, -14.7], "optB88-vdW": [-25.1, -17.9, -12.8], "RPBE": [-17.0, -11.2, -7.1], "range": [10.8, 8.9, 7.6], "range_without_RPBE": [2.7, 2.2, 1.9]}}, "in_rev-vdW-DF2": {"bonded": "Pt to 3 Pt", "bonds_to_the_slab_Å": {"Pt1–Pt(s)": [2.55, 2.55, 2.55]}, "own_bonds_Å": {"Pt1–O2": 1.74}, "bader_charge_e": -0.04, "bader_charges_e": {"Pt1": 0.52, "O2": -0.55}, "work_function_eV": {"clean": 5.95, "with_it": 6.35}, "d_band_centre_of_the_bonded_atoms_when_clean_eV": -2.18, "largest_move_of_a_slab_atom_Å": 0.09, "wavenumbers_cm-1": "67 68 142 143 144 861", "poses_and_their_eV_above_it_on_the_structures_mesh": [["Pt to 3 Pt", 0.0], ["Pt to 3 Pt", 0.06], ["Pt to 4 Pt; O to 1 Pt", 0.38], ["Pt to 3 Pt; O to 2 Pt", 0.81]], "structure_Å": "Pt1 0.00 0.00 1.98; O2 0.00 0.00 3.72; Pt(s) -1.00 1.34 0.05; Pt(s) 1.66 0.19 0.05; Pt(s) -0.66 -1.54 0.05"}, "run_times": ["a search for a fragment's poses with the learned potential PET-MAD (78 atoms): 146 s on 16 vCPUs (AMD EPYC).", "relaxations with a learned potential, and not DFT (78 atoms): 9 s on one shared H100.", "rev-vdW-DF2 relaxation of a slab, 5 runs (76 to 78 atoms): 85 to 349 s each on 16 vCPUs (AMD EPYC, Intel Xeon).", "rev-vdW-DF2 single point on a slab, with a search for lower electronic states, 3 runs (76 to 78 atoms): 46 to 1,649 s each on 16 vCPUs (AMD EPYC, Intel Xeon).", "r²SCAN+rVV10 single point on a slab, with a search for lower electronic states, 2 runs (76 to 78 atoms): 208 to 719 s each on 16 vCPUs (AMD EPYC, Intel Xeon).", "optB88-vdW single point on a slab, with a search for lower electronic states, 2 runs (76 to 78 atoms): 71 to 183 s each on 16 vCPUs (AMD EPYC, Intel Xeon).", "RPBE single point on a slab, with a search for lower electronic states, 2 runs (76 to 78 atoms): 77 to 78 s each on 16 vCPUs (AMD EPYC).", "rev-vdW-DF2 force constants of an adsorbate by finite differences in the DFT code (78 atoms): 274 s on 16 vCPUs (AMD EPYC)."]}